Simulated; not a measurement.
{"subject": "InGaZnO₄ with Lu on 6.25% of the Ga sites (7.7×10²⁰ cm⁻³)", "series": ["Dopants on 6.25% of the Ga sites of InGaZnO₄ (7.7×10²⁰ cm⁻³)", "Lu on Ga in InGaZnO₄"], "host": {"name": "InGaZnO₄", "space_group": "R3m", "conventional_vectors_ang": {"a": [-1.655, 2.867, 0.0], "b": [3.311, 0.0, 0.0], "c": [0.0, 0.0, -25.765]}, "about": "Its lattice was relaxed beforehand in our DFT code, with r²SCAN. It's a crystal with its Ga and Zn in separate layers. Real IGZO has those mixed, and in transistors is mostly amorphous.", "conduction_edge_at": "Γ", "valence_edge_at": "0.33 of the way from Γ to Z"}, "cell": {"about": "One neutral dopant in a periodic cell with the undoped lattice, so the dopants form an ordered array, all of them substitutional, with no pairs, clusters or compensating defects. It doesn't show whether so much can be dissolved, or how much of it would be active in a real sample. In particular, one neutral dopant can't form a negative DX centre by taking another's electron.", "formula": "Zn16In16Ga15O64Lu", "nearest_dopants_apart_ang": 11.5, "vectors_ang": [[-6.621, 3.823, 8.588], [6.621, 3.823, 8.588], [0.0, 7.646, -8.588]]}, "structure": {"method": "r²SCAN in VASP 6.6.1 (our patched build), on a k-mesh of 3×3×3, through Γ, with our own optimiser. PBEsol first relaxed 6 starts with no symmetry in a cell of 63 atoms: the dopant on its site, with its neighbours moved out or in, with a bond broken in either of two ways, and shaken. r²SCAN then relaxed the lowest few there, each with the symmetry that it nearly had, and the best once more with no symmetry and a bond stretched. The lowest, and up to three others that might be lower at this concentration, were then relaxed in this cell. A form with less symmetry is taken only if it's lower by about 0.03 eV. In r²SCAN, a dopant whose valence differs from the replaced atom's began with a moment, and unless one is given lost it, or was lower without it. A hybrid's own relaxation, which wasn't run, might trap a carrier that this leaves free.", "site": "Ga site, beside 5 O", "point_group": "3m", "keeps_the_site's_symmetry": true, "dopant's_move_ang": 0.03, "bonds_ang": ["O 2.067", "O 2.067", "O 2.067", "O 2.129", "O 2.147"], "the_replaced_atom's_bonds_ang": ["O 1.911", "O 1.911", "O 1.911", "O 1.954", "O 1.971"], "atoms_near_the_dopant_ang": ["Lu 0.000 0.000 0.000", "O -1.790 1.034 0.005", "O 0.000 -2.067 0.005", "O 1.790 1.033 0.005", "O 0.000 0.000 2.129", "O 0.000 0.000 -2.147", "Zn -1.695 0.979 -2.540", "Zn 0.000 -1.957 -2.540", "Zn 1.695 0.979 -2.540", "Ga 1.687 2.909 0.036", "Ga -1.676 -2.916 0.036", "Ga -1.687 2.909 0.036", "Ga -3.363 0.007 0.036", "Ga 1.675 -2.916 0.036", "Ga 3.363 0.007 0.036", "In -1.664 0.961 3.119", "In 0.000 -1.922 3.119", "In 1.664 0.961 3.119", "O 0.000 3.819 0.017", "O -3.307 -1.909 0.017", "O 3.307 -1.909 0.017", "O 1.660 2.885 -1.947", "O -1.669 -2.880 -1.947", "O -1.660 2.885 -1.947", "O -3.329 -0.005 -1.947", "O 1.668 -2.880 -1.947", "O 3.329 -0.005 -1.947", "O 1.649 2.868 1.998", "O -1.660 -2.862 1.998", "O -1.649 2.868 1.998", "O -3.308 -0.006 1.998", "O 1.660 -2.862 1.998", "O 3.308 -0.006 1.998"]}, "lattice_strain": {"method": "r²SCAN in VASP 6.6.1 (our patched build): the doped cell's stress, less the undoped cell's and corrected for the plane waves' cutoff and the forces left on its atoms, over the host's stiffness. This is the strain that would free the cell, to first order, averaged over the dopant's orientations. It includes the free carriers' own effect. The bands below are at the undoped lattice, and the gap's further change is the undoped host's under this strain, in r²SCAN.", "known_error": "Against measured lattices, for 17 dopants in Si, Ge, diamond, GaAs, GaSb and two oxides, the median error in the strain over the dopants' density was 0.25 Å³, or 9%, with every sign right, which passed our check. In those oxides, Nb's in SrTiO₃ was 1% too large, and Sn's in In₂O₃ 37% too small. It has no layered host.", "mean_linear_strain_percent": 0.257, "by_axis_percent": {"across c": 0.239, "along c": 0.293}, "linear_strain_over_the_dopants'_density_ang3": 3.35, "gap's_further_change_eV": -0.031}, "bands": {"method": "Each method is a self-consistent run in VASP 6.6.1 (our patched build) on the structure above, with a Gaussian smearing of 0.08 eV and no spin–orbit coupling. Our own script unfolds its orbitals by projecting them on the host's Bloch states. A doped cell's band edge is where most of the weight of the host's edge state has gone, so the dopant's own states may lie in the gap beyond it. Where the dopant splits degenerate states, an edge or valley is the mean of those that fold onto one k-point of the cell. Changes are from the same cell with no dopant, and an edge's own shift is against the mean potential at the cores of the host's atoms beyond the dopant's neighbours. A share on an atom is that of the weight within all the atoms' spheres. Carriers count as free where over half of their orbital (or 35%, if that gives a whole number of them) lies on the host's few states nearest the edge, or nearly all on its nearest dozen, and the edge itself holds some. Two filled orbitals that share one such state evenly count as one. The plane waves reach 430 eV, with the PAW files Ga_d_GW, In_d_GW, Lu_3, O_GW and Zn_GW. The array folds host states near the conduction edge onto each other, and the dopant's self-consistent potential mixes them. The scattering potential is the root-mean-square matrix element between those that first become nearly level, about 1.09 eV from the edge and 0.60 Å⁻¹ apart, times the cell's volume. Where a second band is nearly level at the same wavevector, the mean includes the element with it too, which may be zero by symmetry. In the Born approximation the rate of scattering between them goes as its square. It isn't a mobility, and says nothing of scattering between other states. It's left out where the dopant mixes them strongly with further levels.", "known_error": "For 11 isovalent dopants in tetrahedral hosts and In₂O₃, HSE06's change of gap, with the lattice free, always had the measured sign, and a median error of 0.02 eV, or 18% (15 to 34% in the meta-GGAs). It missed our check on the differences between one host's dopants. In our tests on F in ZnO and Al in Si, a cutoff of 620 eV with finer grids moved the meta-GGAs' change of gap, Fermi level and mass by at most 1%. For Al in 54 atoms of Si, a finer k-mesh moved HSE06's by 3%, 1% and under 1%. The array's shape matters. For 147 dopants in two shapes of cell, scaled to one concentration, r²SCAN's change of gap differed by a median of 0.012 eV (28% of it), and for one in ten by over 0.04 eV, or more than its own size. ", "r²SCAN, a meta-GGA": {"k_mesh": "3×3×3, through Γ", "spin": "It was run without spin.", "outcome": "It gives no free carriers.", "undoped_gap_eV": 1.746, "gap_change_eV": 0.062, "conduction_edge": {"shift_eV": 0.069, "weight_kept_percent": 98, "on_the_dopant_percent": 0.9}, "valence_edge": {"shift_eV": 0.007, "weight_kept_percent": 99, "on_the_dopant_percent": 0.2}, "gap_between_the_cell's_filled_and_empty_bands_at_the_k_points_run_eV": 1.807, "conduction_band_at_the_level_that_one_electron_for_each_dopant_would_reach": {"slope_over_the_undoped_band's": 0.99, "with_only_the_seven_nearest_put_down_to_the_array": 0.98, "with_the_array's_own_slowing": 0.98, "weight_kept_percent": 98, "on_the_dopant_percent": 0.6, "mostly_in_its_shell": "s", "on_the_replaced_atom_when_undoped_percent": 1.0}, "scattering_potential_for_electrons_eV_ang3": 41.0}, "TASK, a meta-GGA made for band gaps": {"k_mesh": "3×3×3, through Γ", "spin": "It was run without spin.", "outcome": "It gives no free carriers.", "undoped_gap_eV": 2.672, "gap_change_eV": 0.06, "conduction_edge": {"shift_eV": 0.069, "weight_kept_percent": 98, "on_the_dopant_percent": 0.7}, "valence_edge": {"shift_eV": 0.008, "weight_kept_percent": 99, "on_the_dopant_percent": 0.2}, "gap_between_the_cell's_filled_and_empty_bands_at_the_k_points_run_eV": 2.733, "conduction_band_at_the_level_that_one_electron_for_each_dopant_would_reach": {"slope_over_the_undoped_band's": 0.99, "with_only_the_seven_nearest_put_down_to_the_array": 0.98, "with_the_array's_own_slowing": 0.98, "weight_kept_percent": 98, "on_the_dopant_percent": 0.6, "mostly_in_its_shell": "s", "on_the_replaced_atom_when_undoped_percent": 1.1}, "scattering_potential_for_electrons_eV_ang3": 49.0}, "LAK, a meta-GGA made for gaps and bonding": {"k_mesh": "3×3×3, through Γ", "spin": "It was run without spin.", "outcome": "It gives no free carriers.", "undoped_gap_eV": 1.978, "gap_change_eV": 0.06, "conduction_edge": {"shift_eV": 0.067, "weight_kept_percent": 98, "on_the_dopant_percent": 0.9}, "valence_edge": {"shift_eV": 0.007, "weight_kept_percent": 99, "on_the_dopant_percent": 0.2}, "gap_between_the_cell's_filled_and_empty_bands_at_the_k_points_run_eV": 2.038, "conduction_band_at_the_level_that_one_electron_for_each_dopant_would_reach": {"slope_over_the_undoped_band's": 0.99, "with_only_the_seven_nearest_put_down_to_the_array": 0.98, "with_the_array's_own_slowing": 0.98, "weight_kept_percent": 98, "on_the_dopant_percent": 0.7, "mostly_in_its_shell": "s", "on_the_replaced_atom_when_undoped_percent": 1.0}, "scattering_potential_for_electrons_eV_ang3": 39.0}, "no_result": {"HSE06": "It wasn't run in this cell."}, "agreement": "The methods agree on the number of free carriers. At the undoped lattice the gap widens in r²SCAN, TASK and LAK."}, "run_times": ["PBEsol relaxation of a doped cell in VASP, 6 runs (63 atoms): 254 to 552 s each on 8 vCPUs (AMD EPYC).", "r²SCAN relaxation of a doped cell in VASP, 3 runs (63 to 112 atoms): 2,075 to 6,619 s each on 32 vCPUs (AMD EPYC).", "r²SCAN bands of the doped cell in VASP (112 atoms): 1,399 s on 32 vCPUs (Intel Xeon).", "r²SCAN bands of the undoped cell in VASP (112 atoms): 1,329 s on 32 vCPUs (Intel Xeon).", "TASK bands of the doped cell in VASP (112 atoms): 2,263 s on 32 vCPUs (Intel Xeon).", "TASK bands of the undoped cell in VASP (112 atoms): 3,031 s on 32 vCPUs (AMD EPYC).", "LAK bands of the doped cell in VASP (112 atoms): 2,029 s on 32 vCPUs (AMD EPYC).", "LAK bands of the undoped cell in VASP (112 atoms): 1,080 s on 32 vCPUs (Intel Xeon).", "r²SCAN stress of the doped cell in VASP (112 atoms): 1,932 s on 32 vCPUs (AMD EPYC).", "r²SCAN stress of the undoped cell in VASP (112 atoms): 1,818 s on 32 vCPUs (AMD EPYC)."]}